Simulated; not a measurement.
{"formula": "H2SeO4", "space_group": "P2_12_12_1", "property": "phonon spectrum", "method": {"name": "harmonic phonons by finite displacements in r²SCAN+rVV10", "program": "The DFT code for the forces and phonopy 4.13 for the dynamical matrices, with our own scripts for the force constants, their interpolation and the sums", "known_error": "In our tests of r²SCAN on insulators without moments, the highest optical frequency at Γ, without any longitudinal shift, was typically 1.3% from the measured one (91 crystals) and the entropy at 298 K 1.2% (62), with nine in ten within about 6 and 4%, but one soft polar mode was 30% too low. Those tests had phonopy's usual interpolation, and not this one, which hasn't been tested against measurement. It's least sure for the softest sound waves, which it can make too stiff or too soft, and so for the displacements, above all in layers, chains or molecules."}, "notes": ["The force constants are from frozen waves at 8 distinct wavevectors, on a superlattice that is at least 9 Å across. One further wave was calculated apart, and the interpolation doesn't use it.", "The LO–TO splitting is from Born charges and ε∞ found by perturbation theory with r²SCAN.", "The optical frequencies at Γ are without the shift of the longitudinal modes.", "The sums over the modes are given whether or not the crystal survives to each temperature, and leave out anharmonicity and thermal expansion.", "The low modes, which move whole molecules or free atoms against one another, weren't tested against measurement.", "An instability between the calculated wavevectors could be missed, as could a weak one to a uniform strain.", "The Debye temperature is that of a Debye spectrum with the same mean frequency, and can lie far from the usual one, which rests on the sound waves.", "Wavevectors q are in the reciprocal axes of the conventional cell.", "The remaining notes are on the crystal's structure and ground state.", "In a crystal of molecules, the gap in r²SCAN+rVV10 was typically 35 to 45% narrower than by G₀W₀ in our tests."], "caution": "Some of these results are doubtful; see the notes after them.", "values": {"has_imaginary_modes": false, "highest_frequency_cm-1": 3097, "optical_frequencies_at_gamma_cm-1": [53, 71, 73, 74, 80, 85, 87, 92, 99, 101, 116, 131, 137, 141, 148, 153, 155, 178, 193, 199, 200, 253, 281, 285, 294, 312, 314, 323, 338, 346, 347, 348, 361, 362, 375, 376, 376, 381, 387, 391, 397, 685, 693, 702, 702, 751, 754, 756, 757, 764, 768, 771, 774, 800, 810, 815, 833, 890, 890, 902, 919, 937, 948, 950, 970, 1222, 1231, 1238, 1238, 1250, 1251, 1261, 1262, 2814, 2814, 2817, 2820, 2970, 2974, 3053, 3073], "highest_longitudinal_frequency_at_gamma_cm-1": 3097, "frequencies_at_zone_boundary_cm-1": {"q = (0, 1/2, 0)": [39, 39, 42, 42, 67, 67, 72, 72, 90, 90, 93, 93, 104, 104, 135, 135, 147, 147, 153, 153, 183, 183, 208, 208, 267, 267, 284, 284, 322, 322, 333, 333, 346, 346, 359, 359, 363, 363, 375, 375, 393, 393, 397, 397, 694, 694, 703, 703, 751, 751, 760, 760, 767, 767, 774, 774, 803, 803, 826, 826, 898, 898, 918, 918, 942, 942, 963, 963, 1227, 1227, 1241, 1241, 1250, 1250, 1266, 1266, 2815, 2815, 2819, 2819, 3013, 3013, 3075, 3075], "q = (0, 0, 1/2)": [41, 41, 42, 42, 56, 56, 71, 71, 85, 85, 107, 107, 112, 112, 121, 121, 144, 144, 159, 159, 184, 184, 204, 204, 266, 266, 293, 293, 310, 310, 336, 336, 350, 350, 357, 357, 372, 372, 376, 376, 384, 384, 392, 392, 691, 691, 706, 706, 754, 754, 757, 757, 765, 765, 776, 776, 808, 808, 832, 832, 890, 890, 913, 913, 943, 943, 975, 975, 1228, 1228, 1234, 1234, 1258, 1258, 1260, 1260, 2814, 2814, 2818, 2818, 2972, 2972, 3070, 3070], "q = (1/2, 1/2, 0)": [45, 45, 67, 67, 70, 70, 86, 86, 97, 97, 104, 104, 116, 116, 147, 147, 153, 153, 163, 163, 185, 185, 201, 201, 264, 264, 286, 286, 313, 313, 314, 314, 336, 336, 353, 353, 381, 381, 393, 393, 416, 416, 423, 423, 696, 696, 697, 697, 746, 746, 750, 750, 774, 774, 786, 786, 807, 807, 817, 817, 917, 917, 919, 919, 948, 948, 962, 962, 1226, 1226, 1230, 1230, 1247, 1247, 1267, 1267, 2874, 2874, 2887, 2887, 3026, 3026, 3054, 3054], "q = (1/2, 0, 0)": [47, 47, 63, 63, 76, 76, 85, 85, 94, 94, 105, 105, 120, 120, 132, 132, 158, 158, 164, 164, 186, 186, 203, 203, 261, 261, 289, 289, 308, 308, 315, 315, 342, 342, 352, 352, 380, 380, 390, 390, 411, 411, 427, 427, 694, 694, 698, 698, 745, 745, 751, 751, 774, 774, 786, 786, 806, 806, 817, 817, 910, 910, 925, 925, 947, 947, 964, 964, 1226, 1226, 1232, 1232, 1249, 1249, 1265, 1265, 2869, 2869, 2909, 2909, 2976, 2976, 3086, 3086], "q = (0, 1/2, 1/2)": [50, 50, 51, 51, 62, 62, 65, 65, 92, 92, 94, 94, 102, 102, 129, 129, 151, 151, 152, 152, 190, 190, 201, 201, 275, 275, 276, 276, 322, 322, 334, 334, 349, 349, 356, 356, 370, 370, 375, 375, 385, 385, 397, 397, 694, 694, 702, 702, 752, 752, 760, 760, 767, 767, 774, 774, 813, 813, 819, 819, 900, 900, 909, 909, 947, 947, 966, 966, 1230, 1230, 1232, 1232, 1259, 1259, 1261, 1261, 2816, 2816, 2817, 2817, 3022, 3022, 3044, 3044], "q = (1/2, 1/2, 1/2)": [62, 62, 62, 62, 80, 80, 80, 80, 95, 95, 95, 95, 132, 132, 132, 132, 158, 158, 158, 158, 194, 194, 194, 194, 273, 273, 273, 273, 314, 314, 314, 314, 347, 347, 347, 347, 387, 387, 387, 387, 419, 419, 419, 419, 697, 697, 697, 697, 747, 747, 747, 747, 779, 779, 779, 779, 812, 812, 812, 812, 918, 918, 918, 918, 955, 955, 955, 955, 1227, 1227, 1227, 1227, 1258, 1258, 1258, 1258, 2880, 2880, 2880, 2880, 3038, 3038, 3038, 3038], "q = (1/2, 0, 1/2)": [63, 63, 65, 65, 76, 76, 80, 80, 93, 93, 107, 107, 125, 125, 126, 126, 158, 158, 159, 159, 190, 190, 201, 201, 267, 267, 280, 280, 309, 309, 316, 316, 347, 347, 350, 350, 381, 381, 389, 389, 412, 412, 425, 425, 696, 696, 696, 696, 745, 745, 751, 751, 778, 778, 780, 780, 811, 811, 813, 813, 910, 910, 926, 926, 955, 955, 956, 956, 1226, 1226, 1230, 1230, 1258, 1258, 1258, 1258, 2869, 2869, 2908, 2908, 2976, 2976, 3081, 3081]}, "dispersion_cm-1": {"(ζ, 0, 0)": {"ζ = 0": [0, 0, 0, 53, 71, 73, 74, 80, 85, 87, 92, 99, 101, 117, 131, 137, 141, 148, 154, 155, 178, 193, 200, 228, 256, 281, 285, 294, 312, 314, 323, 342, 346, 348, 361, 362, 363, 375, 376, 381, 387, 391, 392, 403, 685, 693, 702, 705, 751, 754, 756, 758, 764, 771, 774, 788, 800, 810, 819, 833, 890, 890, 902, 935, 937, 948, 950, 995, 1231, 1232, 1238, 1238, 1250, 1251, 1261, 1263, 2814, 2814, 2817, 2949, 2970, 2974, 3073, 3097], "ζ = 1/4*": [37, 40, 53, 66, 70, 73, 87, 90, 91, 101, 103, 108, 114, 118, 138, 139, 139, 145, 161, 168, 170, 183, 195, 215, 255, 271, 286, 292, 314, 319, 328, 332, 338, 341, 350, 352, 372, 373, 386, 388, 400, 409, 411, 412, 688, 694, 700, 701, 747, 749, 754, 756, 769, 772, 778, 789, 802, 811, 818, 824, 900, 902, 914, 928, 942, 949, 950, 984, 1228, 1231, 1233, 1235, 1250, 1250, 1263, 1264, 2837, 2853, 2853, 2936, 2974, 2977, 3074, 3094], "ζ = 1/2": [47, 47, 63, 63, 76, 76, 85, 85, 94, 94, 105, 105, 120, 120, 132, 132, 158, 158, 164, 164, 186, 186, 203, 203, 261, 261, 289, 289, 308, 308, 315, 315, 342, 342, 352, 352, 380, 380, 390, 390, 411, 411, 427, 427, 694, 694, 698, 698, 745, 745, 751, 751, 774, 774, 786, 786, 806, 806, 817, 817, 910, 910, 925, 925, 947, 947, 964, 964, 1226, 1226, 1232, 1232, 1249, 1249, 1265, 1265, 2869, 2869, 2909, 2909, 2976, 2976, 3086, 3086]}, "(0, ζ, 0)": {"ζ = 0": [0, 0, 0, 53, 71, 73, 74, 80, 85, 87, 94, 99, 101, 116, 131, 137, 141, 148, 153, 159, 178, 199, 200, 200, 253, 281, 288, 294, 312, 316, 323, 338, 347, 347, 348, 361, 362, 375, 376, 376, 384, 391, 397, 407, 693, 697, 702, 702, 751, 754, 757, 762, 764, 768, 771, 779, 800, 810, 815, 840, 890, 902, 918, 919, 937, 948, 957, 970, 1222, 1231, 1238, 1244, 1250, 1251, 1262, 1269, 2814, 2817, 2818, 2820, 2970, 3053, 3073, 3077], "ζ = 1/4*": [21, 23, 38, 50, 61, 71, 74, 75, 86, 91, 95, 101, 101, 108, 132, 140, 143, 148, 153, 155, 178, 195, 204, 204, 257, 279, 282, 290, 317, 323, 323, 337, 345, 347, 351, 362, 362, 371, 375, 376, 387, 392, 397, 404, 693, 696, 702, 703, 750, 753, 759, 760, 766, 768, 771, 777, 801, 807, 819, 835, 894, 901, 918, 919, 938, 947, 959, 968, 1224, 1230, 1239, 1243, 1250, 1251, 1264, 1268, 2814, 2816, 2819, 2819, 2983, 3041, 3074, 3076], "ζ = 1/2": [39, 39, 42, 42, 67, 67, 72, 72, 90, 90, 93, 93, 104, 104, 135, 135, 147, 147, 153, 153, 183, 183, 208, 208, 267, 267, 284, 284, 322, 322, 333, 333, 346, 346, 359, 359, 363, 363, 375, 375, 393, 393, 397, 397, 694, 694, 703, 703, 751, 751, 760, 760, 767, 767, 774, 774, 803, 803, 826, 826, 898, 898, 918, 918, 942, 942, 963, 963, 1227, 1227, 1241, 1241, 1250, 1250, 1266, 1266, 2815, 2815, 2819, 2819, 3013, 3013, 3075, 3075]}, "(0, 0, ζ)": {"ζ = 0": [0, 0, 0, 53, 71, 73, 74, 80, 85, 87, 92, 99, 101, 116, 131, 137, 141, 149, 153, 155, 178, 193, 199, 206, 253, 284, 285, 294, 312, 314, 338, 341, 346, 347, 348, 361, 364, 375, 376, 378, 381, 387, 391, 397, 685, 702, 702, 710, 752, 754, 756, 757, 764, 768, 774, 777, 800, 815, 832, 833, 890, 890, 906, 919, 937, 950, 970, 977, 1222, 1231, 1238, 1238, 1250, 1259, 1261, 1262, 2814, 2814, 2817, 2820, 2970, 2974, 3053, 3091], "ζ = 1/4*": [22, 22, 30, 54, 60, 68, 72, 75, 84, 89, 96, 102, 108, 114, 124, 135, 142, 145, 151, 162, 180, 189, 201, 206, 257, 277, 287, 296, 310, 313, 337, 338, 346, 351, 353, 362, 362, 375, 375, 381, 381, 385, 391, 395, 686, 697, 703, 709, 753, 755, 756, 757, 764, 767, 775, 777, 802, 813, 832, 832, 890, 890, 908, 918, 939, 948, 972, 977, 1224, 1231, 1234, 1237, 1253, 1259, 1260, 1262, 2814, 2814, 2817, 2819, 2971, 2973, 3058, 3084], "ζ = 1/2": [41, 41, 42, 42, 56, 56, 71, 71, 85, 85, 107, 107, 112, 112, 121, 121, 144, 144, 159, 159, 184, 184, 204, 204, 266, 266, 293, 293, 310, 310, 336, 336, 350, 350, 357, 357, 372, 372, 376, 376, 384, 384, 392, 392, 691, 691, 706, 706, 754, 754, 757, 757, 765, 765, 776, 776, 808, 808, 832, 832, 890, 890, 913, 913, 943, 943, 975, 975, 1228, 1228, 1234, 1234, 1258, 1258, 1260, 1260, 2814, 2814, 2818, 2818, 2972, 2972, 3070, 3070]}}, "density_of_states": {"bin_width_cm-1": 200, "percent_of_modes": [27, 22, 3, 14, 14, 0, 10, 0, 0, 0, 0, 0, 0, 0, 6, 3]}, "mean_frequency_cm-1": 748, "mean_frequency_by_element_cm-1": {"H": 1561, "Se": 317, "O": 449}, "debye_temperature_of_the_mean_frequency_K": 1435, "widest_gap_cm-1": 1544, "branch_groups": [{"branches": 24, "range_cm-1": [0, 228], "kinetic_energy_percent": {"O": 69, "Se": 29}}, {"branches": 4, "range_cm-1": [253, 296], "kinetic_energy_percent": {"O": 95}}, {"branches": 16, "range_cm-1": [307, 427], "kinetic_energy_percent": {"O": 81, "Se": 14}}, {"branches": 4, "range_cm-1": [685, 710], "kinetic_energy_percent": {"H": 89, "O": 10}}, {"branches": 8, "range_cm-1": [745, 789], "kinetic_energy_percent": {"O": 77, "Se": 13}}, {"branches": 4, "range_cm-1": [800, 840], "kinetic_energy_percent": {"H": 81, "O": 16}}, {"branches": 8, "range_cm-1": [890, 995], "kinetic_energy_percent": {"O": 81, "Se": 18}}, {"branches": 8, "range_cm-1": [1222, 1269], "kinetic_energy_percent": {"H": 93}}, {"branches": 4, "range_cm-1": [2813, 2949], "kinetic_energy_percent": {"H": 93}}, {"branches": 4, "range_cm-1": [2970, 3097], "kinetic_energy_percent": {"H": 93}}], "zero_point_energy_meV_per_atom": 139.1, "vibrational_free_energy_meV_per_atom": {"50 K": 139, "100 K": 137, "200 K": 128, "298 K": 114, "600 K": 43, "1000 K": -97}, "vibrational_entropy_J_per_K_mol_atoms": {"50 K": 1.9, "100 K": 5.3, "200 K": 11.4, "298 K": 16.4, "600 K": 28.2, "1000 K": 38.7}, "isochoric_heat_capacity_J_per_K_mol_atoms": {"50 K": 3.4, "100 K": 6.7, "200 K": 11.1, "298 K": 14.1, "600 K": 19.2, "1000 K": 21.7}, "isochoric_specific_heat_at_298_K_J_per_g_K": 0.682, "mean_on_site_force_constant_N_per_m": {"H": 200, "Se": 955, "O": 345}, "rms_displacement_along_one_axis_at_298_K_Å": {"H": 0.179, "Se": 0.111, "O": 0.144}, "rms_displacement_along_one_axis_at_0_K_Å": {"H": 0.134, "Se": 0.043, "O": 0.07}, "rms_displacement_by_axis_at_298_K_Å": {"H": {"a": 0.164, "b": 0.168, "c": 0.201}, "Se": {"a": 0.097, "b": 0.107, "c": 0.126}, "O": {"a": 0.13, "b": 0.14, "c": 0.162}}}, "structure": {"cell": {"a": 4.568, "b": 8.078, "c": 8.208}, "sites": [["H", "4a", 0.1996, 0.2264, 0.2033], ["H", "4a", 0.2458, 0.5432, 0.0004], ["Se", "4a", 0.1896, 0.9597, 0.1193], ["O", "4a", 0.0344, 0.8748, 0.2746], ["O", "4a", 0.0476, 0.1428, 0.5349], ["O", "4a", 0.0664, 0.5209, 0.5191], ["O", "4a", 0.15, 0.8576, 0.6692]], "relaxed_in": "r²SCAN+rVV10", "starting_structure": "a measured one from the Crystallography Open Database"}, "ground_state": {"method": "r²SCAN+rVV10", "program": "dft", "energy_above_hull_meV_per_atom": 19, "magnetic_order": "none"}, "notes_on_the_results": {"notes": ["For the interpolation, each force constant, apart from the dipoles' part, which is summed by Ewald's method, is shared among its pair's periodic images, with weights that fall as the seventh power of their distance, and the shares are then adjusted to meet Born and Huang's conditions of rotational invariance and zero stress. That leaves the modes at the superlattice's own wavevectors as they were calculated.", "Calculated apart, the lowest mode is 35 cm⁻¹ at q = (1/6, 0, 1/3), where the interpolation gives 38.", "The zone's boundary is listed only where a wave doubles the cell. The softest mode there has 54% of its kinetic energy on Se and 45% on O, and moves the atoms mostly along c.", "The displacements are rough, since they rest on long waves that slide layers, chains or molecules past one another.", "The dispersion's lines are in the reciprocal axes of the conventional cell, and run from Γ up to the wave that doubles the primitive cell. A point with * is interpolated, which is least sure for the lowest branches, and can make a real mode imaginary, or an imaginary one real. At ζ = 0 the longitudinal modes have their shift for that direction. On a superlattice under 10 Å across, a low mode with * can be off by half or more, as one was in our test of HfVGe.", "The remaining notes are on the crystal's structure and ground state.", "Its volume ends 6% smaller than in the measured structure from which it began. The calculation leaves out thermal and zero-point expansion."]}, "run_times": {"this_property": ["r²SCAN+rVV10 single point, 2 runs (28 atoms): 23 s (32 k-points) and 33 s (54 k-points) on 4 vCPUs (Intel Xeon).", "r²SCAN+rVV10 single point, 231 runs: from 5 s (28 atoms, 32 k-points) to 2.1 min (168 atoms, 9 k-points) on 16 vCPUs, summing to 75 min.", "r²SCAN DFPT permittivity and Born charges with their ground state (28 atoms, 45 k-points, further k-points of its own for the field's response): 10 s on 16 vCPUs (AMD EPYC).", "phonopy, phonon spectrum and thermal properties from given force constants (28 atoms): 6 s on 4 vCPUs (AMD EPYC).", "phonopy, phonon spectrum and thermal properties from given force constants (28 atoms): 56 s on 1 vCPU (Intel Xeon).", "phonopy, phonon density of states from given force constants (28 atoms): 12 s on 1 vCPU (Intel Xeon).", "phonopy, phonon dispersion from given force constants (28 atoms): 1 s on 1 vCPU (Intel Xeon).", "Together these used 20 vCPU-hours."]}}